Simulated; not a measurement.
{"formula": "Cr4OF11", "space_group": "P1", "property": "effective masses", "method": {"name": "r²SCAN+U without spin–orbit coupling or phonons, as the bare bands' conductivity masses, averaged over each edge's carriers at 300 K", "program": "The DFT code and BoltzTraP2 26.3.1"}, "notes": ["A carrier's mass is the harmonic mean over directions.", "The distance to the next band is the least at one k-point, among the states within 0.1 eV of the edge.", "A density-of-states mass is that of one band with both spins which would hold as many carriers.", "The moments are held in their order, which a real crystal may have lost at 300 K. Another order, even of nearly the same energy, can halve or double a heavy mass.", "Values are capped at 50 mₑ. A heavier mass is only rough, and the interpolation's noise can make it far too light.", "The calculated cell is nearly 2 copies of a smaller one. That folds the bands, so the next band can be the same one, brought from another wavevector.", "These masses can depend strongly on the U, and with the same U two codes differed by a quarter in one of our tests. Real carriers in such a crystal may hop as small polarons, which are left out.", "The remaining notes are on the crystal's structure and ground state.", "In our tests on five chlorides and bromides, the gap in r²SCAN with a U was up to 1.5 eV too narrow. We have tested no fluoride, whose gap may be several eV too narrow.", "r²SCAN+U can choose the wrong magnetic order, or give one to a crystal that really has none."], "caution": "Some of these results are doubtful; see the notes after them.", "structure": {"cell": {"a": 4.883, "b": 5.219, "c": 7.2, "alpha": 84.87, "beta": 90.08, "gamma": 89.17}, "sites": [["Cr", "1a", 0, 0, 0], ["Cr", "1a", 0.0088, 0.9868, 0.5024], ["Cr", "1a", 0.5084, 0.4866, 0.5024], ["Cr", "1a", 0.5254, 0.4747, 0.0004], ["O", "1a", 0.8239, 0.2988, 0.9364], ["F", "1a", 0.1407, 0.9884, 0.752], ["F", "1a", 0.1892, 0.3053, 0.437], ["F", "1a", 0.2029, 0.6772, 0.0607], ["F", "1a", 0.3241, 0.1704, 0.0697], ["F", "1a", 0.329, 0.8067, 0.4337], ["F", "1a", 0.3792, 0.4891, 0.7527], ["F", "1a", 0.6419, 0.4821, 0.2527], ["F", "1a", 0.6882, 0.1665, 0.5719], ["F", "1a", 0.698, 0.7987, 0.9368], ["F", "1a", 0.8278, 0.6684, 0.5668], ["F", "1a", 0.8755, 0.9841, 0.2521]], "relaxed_in": "r²SCAN+U (U = 1 eV on Cr)", "starting_structure": "a calculated one from the Alexandria database"}, "values": {"electron_mass_mₑ": 4.6, "electron_masses_by_direction_mₑ": {"at 2° from [1−10]": 1.6, "at 6° from [110]": 38, "normal to the ab plane": "over 50"}, "electron_density_of_states_mass_mₑ": 5.8, "effective_density_of_conduction_states_at_300_K_per_cm3": 3.5e+20, "distance_to_the_next_conduction_band_of_its_spin_eV": 1.38, "distance_to_the_conduction_bottom_of_the_other_spin_eV": 2.23, "hole_mass_mₑ": 12, "hole_masses_by_direction_mₑ": {"at 3° from [1−10]": 4.2, "along [110]": "over 50", "normal to the ab plane": "over 50"}, "hole_density_of_states_mass_mₑ": 13, "effective_density_of_valence_states_at_300_K_per_cm3": 1.1e+21, "distance_to_the_next_valence_band_of_its_spin_eV": 0.25, "distance_to_the_valence_top_of_the_other_spin_eV": 2.03}, "ground_state": {"method": "r²SCAN+U", "program": "dft", "energy_above_hull_meV_per_atom": 30, "magnetic_order": "ferromagnetic", "kind_of_order_is_decided_in_this_method": false}, "notes_on_the_results": {"notes": ["Electrons: 1.62 mₑ at 2° from [1−10], 38.0 at 6° from [110] and 310 normal to the ab plane, with a harmonic mean of 4.65. Their density-of-states mass, that of one band with both spins which would hold as many carriers as all their valleys do, is 5.77 mₑ. At the edge's own wavevector, the next band of its spin lies 2.32 eV higher. Among the states within 0.1 eV of the edge, that vertical distance falls to about 1.38 eV. The other spin's edge lies about 2.23 eV higher.", "Holes: 4.18 mₑ at 3° from [1−10], 72 along [110] and 350 normal to the ab plane, with a harmonic mean of 11.7. Their density-of-states mass, that of one band with both spins which would hold as many carriers as all their valleys do, is 12.7 mₑ. At the edge's own wavevector, the next band of its spin lies 0.49 eV lower. Among the states within 0.1 eV of the edge, that vertical distance falls to about 0.25 eV. The other spin's edge lies about 2.03 eV lower.", "The gap of these bands, 0.93 eV, is well under HSE06's, 2.62, but HSE06 can overstate the gaps of such compounds, so either may be the nearer.", "The remaining notes are on the crystal's structure and ground state.", "The magnetic order is undecided, since the runs disagree on how the lowest states rank."], "on_the_method": {"known_error": "We have no test on magnets or on bands as narrow as its electrons' and holes', whose masses depend strongly on the functional and the U, and whose real carriers often hop as small polarons."}}, "run_times": {"this_property": ["r²SCAN+U single point with band energies, 6 runs (16 atoms, 210 k-points, spin-polarised): from 33 s (bands at 1 k-point) to 77 s (bands at 320 k-points) on 16 vCPUs, summing to 5.4 min.", "BoltzTraP2, band interpolation and Boltzmann transport (16 atoms, 4 bands, 687 irreducible k-points): 9 s on 4 vCPUs (Intel Xeon).", "Together these used 87 vCPU-minutes."]}}